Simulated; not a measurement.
{"formula": "ZrTi3Nb", "space_group": "C2/m", "property": "altermagnetism and spin splitting", "method": {"name": "r²SCAN", "program": "dft", "known_error": "Its classing of a given order agreed with a second analysis for all 137 antiferromagnets in our tests, so it is as sure as the calculated order and structure."}, "caution": "The crystal's structure or ground state is in some doubt; see the notes after the results.", "values": {"is_altermagnet": false, "largest_spin_moment_within_a_sphere_μB": 0.66}, "structure": {"cell": {"a": 17.353, "b": 3.396, "c": 6.518, "beta": 102.82}, "sites": [["Zr", "4i", 0.1913, 0, 0.3361], ["Ti", "4i", 0.0073, 0, 0.2302], ["Ti", "4i", 0.1983, 0, 0.8405], ["Ti", "4i", 0.4116, 0, 0.4367], ["Nb", "4i", 0.4003, 0, 0.9969]], "relaxed_in": "r²SCAN", "starting_structure": "a calculated one from the Alexandria database"}, "ground_state": {"method": "r²SCAN", "program": "dft", "energy_above_hull_meV_per_atom": 97, "magnetic_order": "antiferromagnetic", "kind_of_order_is_decided_in_this_method": false}, "notes_on_the_results": {"notes": ["In the calculated order, spins are opposed in all of the Ti1–Ti1 pairs at 2.96 Å and in half of the Ti2–Ti2 pairs at 2.96 Å. An element's sites are numbered as they come in the structure. The real crystal's pattern can be another.", "It isn't an altermagnet, since a translation takes one spin's atoms to the other's, which makes the two spins' bands the same at every k-point. None of the orders that were searched is one.", "The remaining notes are on the crystal's structure and ground state.", "The magnetic order is undecided, since the lowest states are too close to rank with confidence. DFT often gives a metal weak moments that the real one lacks, so this one's may not be real.", "In its magnetic order, a distortion strains the crystal by up to 0.5% and shifts atoms by up to 0.01 Å, which is averaged out in the structure that is given."]}}